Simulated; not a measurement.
{"formula": "Ca2PtP2", "space_group": "C2/m", "property": "optical response and colour of a metal", "method": {"name": "r²SCAN", "program": "dft", "known_error": "In our tests on 21 metals, its reflectance near 633 nm missed the measured one by 4 percentage points in the median, but by 19 to 28 in copper, TiN and AuAl₂, and in an earlier test by 38 in VN."}, "notes": ["The spectrum is that of independent particles, without local fields or spin–orbit coupling. The free electrons' damping isn't calculated, but taken as 0.1 eV. The transitions between bands are smeared by 0.1 eV, and their lifetimes, which would smooth peaks and dips, are left out.", "A reflectance is a flat surface's at normal incidence, and the colour is that of its mirror reflection in daylight. They and ε are means over polarisations. The film is free-standing and has that mean ε, and the sunlight is AM1.5G. The sphere is far smaller than the wavelength, and a value for a range is a mean over photon energy.", "The lowest plasmon is taken as the first energy at which ε₁ rises through zero with an ε₂ under 2, or under 5 if that zero is sharp. The strongest peak of energy loss can lie far higher. Over 8 eV ε₁ often grazes zero, so the plasmon can be many eV wide, and another zero could have counted. Its energy hasn't been tested against measurement."], "values": {"unscreened_plasma_energy_of_free_electrons_eV": 2.99, "least_unscreened_plasma_energy_over_polarisations_eV": 0.99, "polarisation_of_plasmon_and_onset": "in the direction in which the crystal conducts best", "lowest_plasmon_eV": 15.78, "interband_onset_eV": null, "reflectance_percent": {"450 nm": 34, "550 nm": 34, "633 nm": 34, "650 nm": 35}, "permittivity_at_633_nm": {"ε1": 5.1, "ε2": 10}, "interband_ε2": {"0.5 eV": 3.8, "0.75 eV": 5.3, "1 eV": 10, "1.25 eV": 9.1, "1.5 eV": 11, "2 eV": 10, "3 eV": 7.6, "5 eV": 7.1}, "colour_CIELAB": {"L*": 65, "a*": 2, "b*": 0, "C*": 2}, "sunlight_absorbed_by_an_opaque_piece_percent": 59, "daylight_through_a_10_nm_film_percent": 43, "width_of_hyperbolic_range_eV": 0.5, "absorption_of_a_small_sphere_in_water_um2_per_um3": {"400 to 700 nm": 15, "700 to 1350 nm": 6.9}, "mean_interband_ε2_from_800_to_2500_nm": 8.0}, "structure": {"cell": {"a": 10.911, "b": 3.994, "c": 10.345, "beta": 110.56}, "sites": [["Ca", "4i", 0.0888, 0, 0.4041], ["Ca", "4i", 0.2999, 0, 0.8511], ["Pt", "4i", 0.4275, 0, 0.1777], ["P", "4i", 0.0393, 0, 0.9152], ["P", "4i", 0.3399, 0, 0.3588]], "relaxed_in": "r²SCAN", "starting_structure": "a calculated one from the Alexandria database"}, "ground_state": {"method": "r²SCAN", "program": "dft", "energy_above_hull_meV_per_atom": 57, "magnetic_order": "none"}, "notes_on_the_results": {"notes": ["The free electrons' plasma energy is 2.99 eV (4.7 along b, 2.0 at 5° from a and 1.0 nearly perpendicular to the ab plane). The plasmon is given for light polarised in the direction in which the crystal conducts best. That polarisation's ε₁ first rises through zero at 1.90 eV, but with an ε₂ of 4.2 that is too damped to count as a plasmon. With such a loss a zero counts only if its width is under a fifth of its energy, and this one's width is 0.47 eV. The lowest zero that is sharp, or has little loss, is the plasmon at 15.78 eV.", "Up to 8 eV, the mean ε₂ of the transitions between bands has a local peak of 13 at 1.6 eV. For light polarised in the direction in which the crystal conducts best, the ε₂ of the transitions between bands is already over 1 at 0.3 eV, the lowest energy that is looked at, so no onset is given. A clear window, in which it stays under 1 just above the plasmon, is looked for only where the plasmon lies under 5 eV.", "At 633 nm, by axis, ε is 0.91 + 4.5i along b, 6.0 + 18i at 8° from c and 8.3 + 7.4i nearly perpendicular to the bc plane. Depending on the polarisation, the reflectance runs from 26 to 51%, a contrast of 25 points.", "Between 0.5 and 5 eV, a small sphere of it in water absorbs with its most prominent peak at 1.78 eV, where its cross-section for each volume is 18 μm² per μm³ and ε is −2.5 + 4.4i for the polarisation that absorbs most. By 5 eV that cross-section has risen further, to 55. The sphere's plasmon needs ε₁ near −3.5 and a small ε₂.", "From 0.32 eV to 0.82 eV the crystal is hyperbolic: ε₁ is negative for one polarisation and positive for another, and in both larger in size than ε₂. The loss matters least at 0.62 eV, where ε is −45 + 14i along b and 17 + 5.4i along c. Its lower end is set by the positive ε₁, and just beyond it ε is 7.1 + 7.3i nearly perpendicular to the ab plane. Its upper end is set by the negative ε₁, and just beyond it ε is −16 + 16i along b."]}, "run_times": {"this_property": ["r²SCAN single point with independent-particle optics (10 atoms, 288 k-points, 144-point k-mesh for the optics, 140 bands, k·p interpolation between the k-points): 35 s on 16 vCPUs (AMD EPYC)."]}}